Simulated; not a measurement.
{"formula": "Na2HgF4", "space_group": "I4_1/amd", "property": "relaxed structure and formation energy", "method": {"name": "r²SCAN", "program": "dft", "known_error": "On oxides and halides in our tests, it missed measured formation enthalpies by 0.07 eV per atom and volumes by 1% on average. Its competing phases and elements may have used any of our builds. Put on one zero, their energies agreed within 0.13 meV per atom in nine of ten, but about one magnetic run in fifty ended in another state."}, "notes": ["A learned potential took the relaxation's first steps, and DFT finished it. No distortion of lower symmetry was looked for, except any that an order of spins or orbitals brings, so the crystal may be unstable against one.", "The values with spin–orbit coupling rest on a further run, with no atom moved. All the others leave it out.", "The hull is built from a list of measured and predicted phases of these elements, in the same method. Most of those were relaxed by a learned potential and then loosely by DFT, which in a few left the potential's cell as it was.", "The formation energy is relative to bcc Na, solid Hg and F₂ molecules.", "The gap of a halide in r²SCAN is typically 25 to 35% too narrow, by our tests."], "values": {"formation_energy_eV_per_atom": -2.371, "energy_above_hull_meV_per_atom": 7, "cohesive_energy_eV_per_atom": 3.25, "band_gap_eV": 2.78, "gap_is_direct": false, "least_direct_gap_eV": 3.16, "density_g_per_cm3": 5.71, "volume_Å3_per_atom": 13.41, "magnetic_order": "none", "formation_energy_with_spin_orbit_eV_per_atom": -2.363, "band_gap_with_spin_orbit_eV": 2.68, "least_direct_gap_with_spin_orbit_eV": 3.02, "dimensions_of_bonding": 3, "is_polar": false, "nearest_neighbours_Å": {"Hg–F": 2.25, "Na–F": 2.26}, "neighbours": {"Na": "6 F (2 at 2.26 and 4 at 2.29 Å) [NaF₆ octahedron, angles 74 to 106°]", "Hg": "8 F (4 at 2.25 and 4 at 2.76 Å)", "F": "2 Hg at 2.25 and 2.76 Å and 3 Na (1 at 2.26 and 2 at 2.29 Å)"}, "shortest_distances_of_other_pairs_Å": {"Na–Na": 3.12, "Na–Hg": 3.29}, "lowest_mixture_of_other_formulas": [{"formula": "NaF", "space_group": "Fm-3m", "share_of_atoms": 0.571, "formation_energy_eV_per_atom": -2.951, "structure_is_from": "the Materials Project"}, {"formula": "HgF2", "space_group": "Fm-3m", "share_of_atoms": 0.429, "formation_energy_eV_per_atom": -1.614, "structure_is_from": "the Materials Project"}], "energy_above_that_mixture_meV_per_atom": 7}, "structure": {"origin_choice": 2, "cell": {"a": 7.134, "c": 7.378}, "sites": [["Na", "8c", 0, 0, 0], ["Hg", "4b", 0, 0.25, 0.375], ["F", "16h", 0, 0.0562, 0.6988]], "relaxed_in": "r²SCAN", "before_relaxation": {"source": "a calculated one from the Alexandria database", "space_group": "I4_1/amd", "origin_choice": 2, "cell": {"a": 7.234, "c": 7.757}, "sites": [["Na", "8c", 0, 0, 0], ["Hg", "4b", 0, 0.25, 0.375], ["F", "16h", 0, 0.0518, 0.7063]]}}, "notes_on_the_results": {"notes": ["Through its 6 F, Na shares faces with 2 Hg, edges with 6 Na, and corners with 6 Hg. Through its 8 F, Hg shares faces with 4 Na, edges with 4 Hg, and corners with 12 Na.", "Learned potentials relaxed some other structures of this formula and put them higher, and DFT didn't calculate them. The nearest is in space group I4/mmm, and is estimated to lie about 210 meV per atom higher.", "The relaxed crystal is itself among the listed phases, one from Alexandria.", "No moments survive from a start with parallel spins.", "The band gap is indirect, from the zone-boundary point k = (0.5, 0.5, 0) to Γ. The least direct gap lies at Γ. Here k is in the reciprocal axes of the conventional cell."]}, "run_times": {"relaxation_and_ground_state": ["The learned potential PET-MAD, first guess at the structure, which DFT may not use (14 atoms): 12 s on 4 vCPUs (Intel Xeon).", "r²SCAN single point, 3 runs (14 atoms): from 6 s (32 k-points) to 10 s (192 k-points) on 4 vCPUs, summing to 25 s.", "r²SCAN relaxation (14 atoms, 75 k-points, 6 steps): 7 s on 4 vCPUs (AMD EPYC 9R45).", "r²SCAN single point with band energies (14 atoms, 75 k-points, bands at 36 k-points): 6 s on 16 vCPUs (Intel Xeon).", "r²SCAN single point with band energies (14 atoms, 75 k-points, bands at 7 k-points): 5 s on 4 vCPUs (Intel Xeon 6975P-C).", "r²SCAN+SOC single point with band energies (14 atoms, 32 k-points, bands at 10 k-points): 15 s on 4 vCPUs (AMD EPYC).", "Together these used 5.9 vCPU-minutes."]}}